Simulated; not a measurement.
{"series": "A free film of tetragonal (P4₂/nmc) ZrO2 with (112) faces, 8 layers of cations thick, at its crystal's own lattice, with n × (HCl taken up) on each face of the cell", "what_changes": "the number n", "about": "These values are gathered from the members' own records, and the series may have further members that aren't given here. A pair of members is compared in the methods that have both. The methods disagree on it if two put it in opposite orders, each by more than any stated margin, and it's otherwise too close to tell if one is within that margin. Signs are counted likewise. A percentage is null where the mean size is within the margin. Agreement between methods doesn't show that they're right.", "quantities": [{"quantity": "the mean surface energy of its two faces, against free HCl at 0 K, in J/m²", "methods_and_checks": ["Single points, in VASP unless another code is named, on r²SCAN+rVV10 structures that the learned potential PET-MAD searched, at 0 K with static nuclei. One-shot HSE06 is HSE06's energy and levels on r²SCAN+rVV10's orbitals, without self-consistency. It hasn't been checked against measurements. A search with twice the effort, from another seed, found a lower form, by over 0.02 J/m², in 3 of 34 films with an ending or moved ions that keep their phase. The largest gain was 0.09 J/m², or 8% of their mean surface energy. The records give the forms so found, but a film with no such start may have missed as much."], "members": [{"member": "n = 1", "note": "A film that we count as having left this phase is 0.17 J/m² lower in r²SCAN+rVV10. Any faces with which it leaves its phase are passed over, so its faces needn't be those that it has at other thicknesses. The bare film that its change counts from is only metastable, 0.11 J/m² over one that has left the phase, in r²SCAN+rVV10.", "r²SCAN+rVV10": 0.787, "r²SCAN": 0.595, "PBEsol": 0.552, "LDA": 0.699, "one-shot HSE06": 0.481}, {"member": "n = 3", "note": "A film that we count as having left this phase is 0.04 J/m² lower in r²SCAN+rVV10. The bare film that its change counts from is only metastable, 0.11 J/m² over one that has left the phase, in r²SCAN+rVV10.", "r²SCAN+rVV10": -0.406, "r²SCAN": -0.393, "PBEsol": -0.434, "LDA": -0.669, "one-shot HSE06": -0.315}], "agreement": {"margin": 0.02, "all methods": {"on_each_member's_sign": {"agree": 2, "disagree": 0}, "on_each_pair's_order": {"agree": 1, "disagree": 0}}, "r²SCAN against r²SCAN+rVV10": {"on_each_member's_sign": {"agree": 2, "disagree": 0}, "on_each_pair's_order": {"agree": 1, "disagree": 0}, "mean_difference": -0.0895, "mean_absolute_difference_as_percent_of_the_mean_size": 17.2, "mean_absolute_difference_in_changes_between_members_as_percent_of_their_mean_size": 17.2}, "PBEsol against r²SCAN+rVV10": {"on_each_member's_sign": {"agree": 2, "disagree": 0}, "on_each_pair's_order": {"agree": 1, "disagree": 0}, "mean_difference": -0.131, "mean_absolute_difference_as_percent_of_the_mean_size": 22.0, "mean_absolute_difference_in_changes_between_members_as_percent_of_their_mean_size": 17.4}, "LDA against r²SCAN+rVV10": {"on_each_member's_sign": {"agree": 2, "disagree": 0}, "on_each_pair's_order": {"agree": 1, "disagree": 0}, "mean_difference": -0.176, "mean_absolute_difference_as_percent_of_the_mean_size": 29.4, "mean_absolute_difference_in_changes_between_members_as_percent_of_their_mean_size": 14.7}, "one-shot HSE06 against r²SCAN+rVV10": {"on_each_member's_sign": {"agree": 2, "disagree": 0}, "on_each_pair's_order": {"agree": 1, "disagree": 0}, "mean_difference": -0.108, "mean_absolute_difference_as_percent_of_the_mean_size": 33.3, "mean_absolute_difference_in_changes_between_members_as_percent_of_their_mean_size": 33.3}}}, {"quantity": "the film's energy over the compound's usual crystal, against free HCl at 0 K, in meV per cation", "methods_and_checks": ["Single points, in VASP unless another code is named, on r²SCAN+rVV10 structures that the learned potential PET-MAD searched, at 0 K with static nuclei. One-shot HSE06 is HSE06's energy and levels on r²SCAN+rVV10's orbitals, without self-consistency. It hasn't been checked against measurements. A search with twice the effort, from another seed, found a lower form, by over 0.02 J/m², in 3 of 34 films with an ending or moved ions that keep their phase. The largest gain was 0.09 J/m², or 8% of their mean surface energy. The records give the forms so found, but a film with no such start may have missed as much."], "members": [{"member": "n = 1", "note": "A film that we count as having left this phase is 0.17 J/m² lower in r²SCAN+rVV10. Any faces with which it leaves its phase are passed over, so its faces needn't be those that it has at other thicknesses. The bare film that its change counts from is only metastable, 0.11 J/m² over one that has left the phase, in r²SCAN+rVV10.", "r²SCAN+rVV10": 288.0, "r²SCAN": 251.5, "PBEsol": 237.9, "LDA": 256.5, "one-shot HSE06": 235.5}, {"member": "n = 3", "note": "A film that we count as having left this phase is 0.04 J/m² lower in r²SCAN+rVV10. The bare film that its change counts from is only metastable, 0.11 J/m² over one that has left the phase, in r²SCAN+rVV10.", "r²SCAN+rVV10": -56.2, "r²SCAN": -33.5, "PBEsol": -46.6, "LDA": -138.4, "one-shot HSE06": 5.7}], "agreement": {"margin": 3.0, "all methods": {"on_each_member's_sign": {"agree": 1, "disagree": 1}, "on_each_pair's_order": {"agree": 1, "disagree": 0}}, "r²SCAN against r²SCAN+rVV10": {"on_each_member's_sign": {"agree": 2, "disagree": 0}, "on_each_pair's_order": {"agree": 1, "disagree": 0}, "mean_difference": -6.9, "mean_absolute_difference_as_percent_of_the_mean_size": 17.2, "mean_absolute_difference_in_changes_between_members_as_percent_of_their_mean_size": 17.2}, "PBEsol against r²SCAN+rVV10": {"on_each_member's_sign": {"agree": 2, "disagree": 0}, "on_each_pair's_order": {"agree": 1, "disagree": 0}, "mean_difference": -20.2, "mean_absolute_difference_as_percent_of_the_mean_size": 17.3, "mean_absolute_difference_in_changes_between_members_as_percent_of_their_mean_size": 17.3}, "LDA against r²SCAN+rVV10": {"on_each_member's_sign": {"agree": 2, "disagree": 0}, "on_each_pair's_order": {"agree": 1, "disagree": 0}, "mean_difference": -56.9, "mean_absolute_difference_as_percent_of_the_mean_size": 33.0, "mean_absolute_difference_in_changes_between_members_as_percent_of_their_mean_size": 14.7}, "one-shot HSE06 against r²SCAN+rVV10": {"on_each_member's_sign": {"agree": 1, "disagree": 1}, "on_each_pair's_order": {"agree": 1, "disagree": 0}, "mean_difference": 4.7, "mean_absolute_difference_as_percent_of_the_mean_size": 33.2, "mean_absolute_difference_in_changes_between_members_as_percent_of_their_mean_size": 33.2}}}, {"quantity": "the film's gap, in eV", "methods_and_checks": ["Single points, in VASP unless another code is named, on r²SCAN+rVV10 structures that the learned potential PET-MAD searched, at 0 K with static nuclei. One-shot HSE06 is HSE06's energy and levels on r²SCAN+rVV10's orbitals, without self-consistency. The crystals' ionisation energies in HSE06, one-shot or self-consistent, against 9 from photoemission on oxides and GaN: 7% off on average (our mark is 10%), and 3 are too large in size; the changes between them are 71% off (mark 50%), and 24 of 27 go the right way. This missed our marks. A search with twice the effort, from another seed, found a lower form, by over 0.02 J/m², in 3 of 34 films with an ending or moved ions that keep their phase. The largest gain was 0.09 J/m², or 8% of their mean surface energy. The records give the forms so found, but a film with no such start may have missed as much. With hydrogen on the faces, the levels depend on which of several nearly tied arrangements is lowest. In 33 of our first 94 watered films with several forms, those within 0.1 eV of each other differed by over 0.5 eV in the vacuum's step, and by up to 1.9 eV, or 30% of an ionisation energy. One-shot gaps are wider than self-consistent ones by 10% in TiO2, 32% in CeO2, and within 5% of them in our other compounds that had both."], "members": [{"member": "n = 1", "note": "A film that we count as having left this phase is 0.17 J/m² lower in r²SCAN+rVV10. Any faces with which it leaves its phase are passed over, so its faces needn't be those that it has at other thicknesses. The bare film that its change counts from is only metastable, 0.11 J/m² over one that has left the phase, in r²SCAN+rVV10.", "r²SCAN+rVV10": 4.32, "one-shot HSE06": 5.54}, {"member": "n = 3", "note": "A film that we count as having left this phase is 0.04 J/m² lower in r²SCAN+rVV10. The bare film that its change counts from is only metastable, 0.11 J/m² over one that has left the phase, in r²SCAN+rVV10.", "r²SCAN+rVV10": 4.1, "one-shot HSE06": 5.19}], "agreement": {"margin": 0.05, "one-shot HSE06 against r²SCAN+rVV10": {"on_each_member's_sign": {"agree": 2, "disagree": 0}, "on_each_pair's_order": {"agree": 1, "disagree": 0}, "mean_difference": 1.16, "mean_absolute_difference_as_percent_of_the_mean_size": 27.4, "mean_absolute_difference_in_changes_between_members_as_percent_of_their_mean_size": 59.1}}}, {"quantity": "the crystal's ionisation energy through the film's faces, as their mean, in eV", "methods_and_checks": ["Single points, in VASP unless another code is named, on r²SCAN+rVV10 structures that the learned potential PET-MAD searched, at 0 K with static nuclei. One-shot HSE06 is HSE06's energy and levels on r²SCAN+rVV10's orbitals, without self-consistency. The crystals' ionisation energies in HSE06, one-shot or self-consistent, against 9 from photoemission on oxides and GaN: 7% off on average (our mark is 10%), and 3 are too large in size; the changes between them are 71% off (mark 50%), and 24 of 27 go the right way. This missed our marks. A search with twice the effort, from another seed, found a lower form, by over 0.02 J/m², in 3 of 34 films with an ending or moved ions that keep their phase. The largest gain was 0.09 J/m², or 8% of their mean surface energy. The records give the forms so found, but a film with no such start may have missed as much. With hydrogen on the faces, the levels depend on which of several nearly tied arrangements is lowest. In 33 of our first 94 watered films with several forms, those within 0.1 eV of each other differed by over 0.5 eV in the vacuum's step, and by up to 1.9 eV, or 30% of an ionisation energy. One-shot gaps are wider than self-consistent ones by 10% in TiO2, 32% in CeO2, and within 5% of them in our other compounds that had both."], "members": [{"member": "n = 1", "note": "A film that we count as having left this phase is 0.17 J/m² lower in r²SCAN+rVV10. Any faces with which it leaves its phase are passed over, so its faces needn't be those that it has at other thicknesses. The bare film that its change counts from is only metastable, 0.11 J/m² over one that has left the phase, in r²SCAN+rVV10.", "r²SCAN+rVV10": 8.74, "one-shot HSE06": 9.46}, {"member": "n = 3", "note": "A film that we count as having left this phase is 0.04 J/m² lower in r²SCAN+rVV10. The bare film that its change counts from is only metastable, 0.11 J/m² over one that has left the phase, in r²SCAN+rVV10.", "r²SCAN+rVV10": 8.79, "one-shot HSE06": 9.51}], "agreement": {"margin": 0.05, "one-shot HSE06 against r²SCAN+rVV10": {"on_each_member's_sign": {"agree": 2, "disagree": 0}, "on_each_pair's_order": {"agree": 0, "disagree": 0, "too_close_to_tell": 1}, "mean_difference": 0.72, "mean_absolute_difference_as_percent_of_the_mean_size": 8.2, "mean_absolute_difference_in_changes_between_members_as_percent_of_their_mean_size": null}}}, {"quantity": "the energy of the change from the bare film, against free HCl at 0 K, in eV for each (HCl taken up)", "methods_and_checks": ["Single points, in VASP unless another code is named, on r²SCAN+rVV10 structures that the learned potential PET-MAD searched, at 0 K with static nuclei. One-shot HSE06 is HSE06's energy and levels on r²SCAN+rVV10's orbitals, without self-consistency. It hasn't been checked against measurements. A search with twice the effort, from another seed, found a lower form, by over 0.02 J/m², in 3 of 34 films with an ending or moved ions that keep their phase. The largest gain was 0.09 J/m², or 8% of their mean surface energy. The records give the forms so found, but a film with no such start may have missed as much."], "members": [{"member": "n = 1", "note": "A film that we count as having left this phase is 0.17 J/m² lower in r²SCAN+rVV10. Any faces with which it leaves its phase are passed over, so its faces needn't be those that it has at other thicknesses. The bare film that its change counts from is only metastable, 0.11 J/m² over one that has left the phase, in r²SCAN+rVV10.", "r²SCAN+rVV10": -2.589, "r²SCAN": -2.449, "PBEsol": -2.338, "LDA": -2.625, "one-shot HSE06": -2.428}, {"member": "n = 3", "note": "A film that we count as having left this phase is 0.04 J/m² lower in r²SCAN+rVV10. The bare film that its change counts from is only metastable, 0.11 J/m² over one that has left the phase, in r²SCAN+rVV10.", "r²SCAN+rVV10": -1.781, "r²SCAN": -1.576, "PBEsol": -1.538, "LDA": -1.928, "one-shot HSE06": -1.422}], "agreement": {"margin": 0.03, "all methods": {"on_each_member's_sign": {"agree": 2, "disagree": 0}, "on_each_pair's_order": {"agree": 1, "disagree": 0}}, "r²SCAN against r²SCAN+rVV10": {"on_each_member's_sign": {"agree": 2, "disagree": 0}, "on_each_pair's_order": {"agree": 1, "disagree": 0}, "mean_difference": 0.172, "mean_absolute_difference_as_percent_of_the_mean_size": 7.9, "mean_absolute_difference_in_changes_between_members_as_percent_of_their_mean_size": 8.0}, "PBEsol against r²SCAN+rVV10": {"on_each_member's_sign": {"agree": 2, "disagree": 0}, "on_each_pair's_order": {"agree": 1, "disagree": 0}, "mean_difference": 0.247, "mean_absolute_difference_as_percent_of_the_mean_size": 11.3, "mean_absolute_difference_in_changes_between_members_as_percent_of_their_mean_size": 1.0}, "LDA against r²SCAN+rVV10": {"on_each_member's_sign": {"agree": 2, "disagree": 0}, "on_each_pair's_order": {"agree": 1, "disagree": 0}, "mean_difference": -0.0915, "mean_absolute_difference_as_percent_of_the_mean_size": 4.2, "mean_absolute_difference_in_changes_between_members_as_percent_of_their_mean_size": 13.7}, "one-shot HSE06 against r²SCAN+rVV10": {"on_each_member's_sign": {"agree": 2, "disagree": 0}, "on_each_pair's_order": {"agree": 1, "disagree": 0}, "mean_difference": 0.26, "mean_absolute_difference_as_percent_of_the_mean_size": 11.9, "mean_absolute_difference_in_changes_between_members_as_percent_of_their_mean_size": 24.5}}}, {"quantity": "the mean surface stress, in N/m", "methods_and_checks": ["Single points, in VASP unless another code is named, on r²SCAN+rVV10 structures that the learned potential PET-MAD searched, at 0 K with static nuclei. One-shot HSE06 is HSE06's energy and levels on r²SCAN+rVV10's orbitals, without self-consistency. It hasn't been checked against measurements. A search with twice the effort, from another seed, found a lower form, by over 0.02 J/m², in 3 of 34 films with an ending or moved ions that keep their phase. The largest gain was 0.09 J/m², or 8% of their mean surface energy. The records give the forms so found, but a film with no such start may have missed as much."], "members": [{"member": "n = 1", "note": "A film that we count as having left this phase is 0.17 J/m² lower in r²SCAN+rVV10. Any faces with which it leaves its phase are passed over, so its faces needn't be those that it has at other thicknesses. The bare film that its change counts from is only metastable, 0.11 J/m² over one that has left the phase, in r²SCAN+rVV10.", "r²SCAN+rVV10": 0.22}, {"member": "n = 3", "note": "A film that we count as having left this phase is 0.04 J/m² lower in r²SCAN+rVV10. The bare film that its change counts from is only metastable, 0.11 J/m² over one that has left the phase, in r²SCAN+rVV10.", "r²SCAN+rVV10": -1.26}]}]}